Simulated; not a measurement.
{"subject": "a clean grain boundary", "material": "W (bcc)", "boundary": "Σ13 (510)[001] symmetric tilt boundary", "method": "Plane-wave PAW DFT in our DFT code, at 0 K, without vibrations or spin–orbit coupling. The cell is a periodic bicrystal of 42 atoms, with two equivalent boundaries about 13 Å apart. r²SCAN relaxed its atoms (to 0.01 eV/Å, from a shaken start in place of the program's test for saddles) and its third vector, with the other two held at r²SCAN's bulk lattice. The boundary's energy is the bicrystal's excess over the perfect crystal, on the same k-points in the plane. The work of separation is the energy to part one boundary into two faces in the same repeat, so it has no plastic work and no larger reconstruction. The faces are as the cut leaves them, and may keep part of the boundary. r²SCAN relaxed the faces on a coarser mesh, and their energy is on the bicrystal's. The values in PBEsol and RPBE are single points on r²SCAN's structures, scaled evenly to each method's own bulk volume. The bicrystal's mesh has 138 k-points, a Gaussian smearing of 0.15 eV is extrapolated to none, and the smooth cutoff's middle is 450 eV in r²SCAN, 450 eV in PBEsol and 450 eV in RPBE. The search for lower electronic states was on for these energies.", "search": "Potentials only proposed the structures. 2,259 trials, many with annealing, varied the grains' slide and the boundary's number of atoms, in repeats of up to 3 coincidence cells. Most ran on the learned potential NEP89, and the learned potential PET-MAD ranked the best. The first two searches, which were independent, ended on the same energy. No other form came close on the potential, and r²SCAN relaxed this one. The cut is the weakest that the potential found among 23 flat and wavy ones, with the two weakest compared in r²SCAN.", "lab_check": "This sort missed its lab check, of clean boundaries in metals. The median of three of our higher-energy boundaries stood for a polycrystal. The energies were measured hot, and ours are at 0 K. Works of separation are unchecked.", "our_tests": "These are of samples from all our crystals. Of 62 boundaries searched again, about three times as long and from other seeds, 4 fell by 3 to 5% in energy and no other by over 1%. In 30, grains 1.7 times as thick changed the energy by 1.3% on average (at most 6.5%), and the excess volume by 0.03 Å (10% of its mean). Relaxing 13 again, with no symmetry and the program's own tolerances and test for saddles, left 12 within 0.5%, while one grain of the other transformed. On six, VASP's r²SCAN was within 3% of our DFT code's in the work of separation, and in the energy within 4%, or 0.003 J/m² for a twin of 0.02.", "geometry": {"relation": "The upper grain is the lower one turned by 180° about the boundary's normal.", "disorientation_deg": 22.6, "lower_grain's_directions": {"x": "[001]", "y": "[1-50]"}, "r²SCAN_lattice_constants_A": [3.169, 3.169, 3.169], "in_series": ["symmetric tilt about [001], at 22.6° (the tilt angle, which is 0° on (100))"]}, "boundary_energy_J_m2": {"r²SCAN": 2.472, "PBEsol": 2.357, "RPBE": 2.199}, "work_of_separation_J_m2": {"r²SCAN": 5.96, "PBEsol": 6.09, "RPBE": 5.17}, "agreement": "The methods agree on the sign of the boundary's energy, and span 11% of r²SCAN's value. The methods agree on the sign of the work of separation, and span 15% of r²SCAN's value.", "r²SCAN_form": {"about": "A bond joins atoms within 3.83 Å. An atom is disturbed if its nearest shells, of twelve or more atoms, lie, as a root mean square, over a tenth of the shortest bond from their places in either grain. A hole's radius is the distance from its middle to the nearest nucleus. Counts are for one boundary.", "excess_volume_A3_per_A2": 0.27, "repeat_in_coincidence_cells": 1, "repeat's_area_A2": 25.6, "the_boundary's_plane_is": "a mirror", "disturbed_atoms_per_nm2": 23.4, "net_bonds_missing_per_nm2": 11.7, "bonds_cut_in_separation_per_nm2": 50.8, "shortest_distances_A": {"bicrystal": {"W–W": 2.57}, "bulk": {"W–W": 2.74}}, "roomiest_hole's_radius_A": {"bicrystal": 2.35, "bulk": 1.77}}, "r²SCAN_sites": {"about": "The 7 most disturbed of the boundary's unlike sites, and then the bulk's.", "columns": ["element", "height_over_the_boundary_A", "in_each_repeat", "bonds", "shortest_bond_A", "mean_bond_A", "voronoi_volume_A3", "bader_charge_e"], "rows": [["W", 0.0, 1, 15, 2.91, 3.12, 19.6, 0.1], ["W", 0.0, 1, 13, 2.66, 2.87, 15.4, -0.02], ["W", 1.28, 2, 12, 2.57, 2.88, 16.4, -0.02], ["W", 2.25, 2, 13, 2.64, 2.94, 16.8, -0.07], ["W", 1.63, 2, 14, 2.66, 2.96, 16.5, 0.01], ["W", 3.51, 2, 14, 2.71, 2.95, 16.0, -0.02], ["W", 3.0, 2, 14, 2.69, 2.92, 15.8, 0.02], ["W", "bulk", null, 14, 2.74, 2.93, 15.9, 0.0]]}, "r²SCAN_structure": {"about": "The relaxed bicrystal, in Cartesian Å. One boundary lies at z = 13.32, and the other at about 0.", "cell": [[3.169, 0.0, 0.0], [-1.584, 8.079, 0.0], [0.0, 0.0, 26.636]], "atoms": ["W 2.38 2.79 0.00", "W -0.79 6.00 0.00", "W 0.79 7.83 1.28", "W 0.79 4.61 1.63", "W 0.79 1.62 2.25", "W -0.79 6.51 3.00", "W 2.38 3.42 3.51", "W 2.38 0.33 4.21", "W 0.79 5.27 4.79", "W 0.79 2.18 5.40", "W -0.79 7.14 6.04", "W -0.79 4.04 6.66", "W 2.38 0.93 7.27", "W 0.79 5.89 7.92", "W 0.79 2.81 8.52", "W -0.79 7.75 9.11", "W -0.79 4.66 9.81", "W 2.38 1.57 10.32", "W 0.79 6.46 11.07", "W 0.79 3.47 11.69", "W 0.79 0.25 12.03", "W -0.79 5.29 13.32", "W 2.38 2.08 13.32", "W 0.79 0.25 14.60", "W 0.79 3.47 14.95", "W 0.79 6.46 15.57", "W 2.38 1.57 16.32", "W -0.79 4.66 16.83", "W -0.79 7.75 17.53", "W 0.79 2.81 18.11", "W 0.79 5.89 18.72", "W 2.38 0.93 19.36", "W -0.79 4.04 19.98", "W -0.79 7.14 20.59", "W 0.79 2.18 21.24", "W 0.79 5.27 21.84", "W 2.38 0.33 22.42", "W 2.38 3.42 23.13", "W -0.79 6.51 23.63", "W 0.79 1.62 24.39", "W 0.79 4.61 25.01", "W 0.79 7.83 25.35"]}, "run_times": ["search for the boundary's low forms, on the learned potential NEP89 (in LAMMPS) and the learned potential PET-MAD, 2 runs: 494 to 580 s each on 16 vCPUs (AMD EPYC).", "r²SCAN relaxation of the bulk, in our DFT code (1 atoms): 18 s on 16 vCPUs (AMD EPYC).", "r²SCAN relaxation of one form of the boundary, with single points of it and of the perfect crystal, in our DFT code (42 atoms): 84 s on 16 vCPUs (AMD EPYC).", "search for the boundary's lowest vacancy and self-interstitial, on the search's potentials (126 atoms): 70 s on 16 vCPUs (AMD EPYC).", "r²SCAN relaxation of the boundary's supercell, in our DFT code, 2 runs (126 atoms): 36 to 138 s each on 16 vCPUs (AMD EPYC).", "search for the weakest cut, on the learned potential PET-MAD (42 atoms): 37 s on 16 vCPUs (AMD EPYC).", "r²SCAN relaxation and single point of the cleaved cell, in our DFT code, 2 runs (42 atoms): 471 to 651 s each on 16 vCPUs (AMD EPYC).", "r²SCAN single points of the bicrystal and the perfect crystal, in our DFT code (42 atoms): 296 s on 16 vCPUs (AMD EPYC).", "PBEsol relaxation of the bulk, in our DFT code (1 atoms): 13 s on 16 vCPUs (AMD EPYC).", "PBEsol single points of the bicrystal and the perfect crystal, in our DFT code (42 atoms): 229 s on 16 vCPUs (Intel Xeon).", "PBEsol single point of the cleaved cell, in our DFT code (42 atoms): 237 s on 16 vCPUs (AMD EPYC).", "RPBE relaxation of the bulk, in our DFT code (1 atoms): 14 s on 16 vCPUs (AMD EPYC).", "RPBE single points of the bicrystal and the perfect crystal, in our DFT code (42 atoms): 301 s on 16 vCPUs (Intel Xeon).", "RPBE single point of the cleaved cell, in our DFT code (42 atoms): 949 s on 16 vCPUs (Intel Xeon)."]}